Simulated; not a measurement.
{"material": "amorphous Hf₅₈Al₃₀Zr₁₂ oxide", "family": "amorphous high-κ oxides", "design": {"base": "Hf", "second": "Al", "second_percent": 30, "third": "Zr", "third_percent": 12, "fourth": null, "fourth_percent": 0, "nitrogen": 0}, "nominal_atomic_percent": {"Al": 10.53, "Hf": 20.35, "O": 64.91, "Zr": 4.21}, "method": "One cell of this glass, which learned potentials quenched from the melt and DFT then relaxed. One cell's values scatter about the glass's. Springs kept the hot anions from pairing. So fast a quench leaves more disorder than a real glass has, and the composition may really crystallise or unmix. VASP then calculated the cells in r²SCAN+rVV10 at one k-point, without spin. A cell counts as relaxed if no force is over 0.15 eV/Å. A learned potential proposes how the ions follow a strain or a field, and directions in which it slides are pinned. That can leave one cell's modulus a fifth too high. The moduli are Voigt's averages, an upper bound. Neighbours are counted within 1.32 times the cation's usual distance to its three nearest anions, and their means are over the cations. The mean bond length averages each kind of bond's median. The formation energy is from the elements' crystals and molecules, whose runs had their own cutoff and k-meshes, with no correction. The electrons' responses are plain r²SCAN's. The spectrum is of independent electrons on a finer mesh, with the empty bands raised by HSE06's shift. Tauc's line is fitted where α is 30,000 to 200,000 per cm, and no gap is given where it ends well below the cells' lowest transitions. The index is at 633 nm, from ε∞ in a finite field, with that spectrum's dispersion.", "check_against_measurements": {"summary": "Against measurements on dense films and bulk glasses of oxides and oxynitrides, this method's mean error, and its root-mean-square error in a change, were: density 1% low and 5% (45 cases); Young's modulus 18% low and 21% (29 cases); index 1% high and 3% (34 cases); dielectric constant κ 3% low and 37% (76 cases); Tauc gap 13% low and 23% (31 cases, and 1 with no value). Over amorphous materials of all sorts, they were 1% high and 2% for 50 bond lengths, and 1% high and 13% for 53 coordination numbers. No formation energy or thermal conductivity was compared.", "properties": {"density": {"bar": "met", "least_change_taken_as_resolved": "12%"}, "Young's modulus": {"bar": "missed, with an error in a change of 21% (23% among films), against a bar of 11% and 64% for predicting no change", "least_change_taken_as_resolved": "26%"}, "refractive index": {"bar": "missed, with an error in a change of 4.1% among films, against a bar of 3.5% and 19% for predicting no change", "least_change_taken_as_resolved": "7%"}, "dielectric constant κ": {"bar": "missed, with an error in a change of 37% (45% among films), against a bar of 15% and 90% for predicting no change", "least_change_taken_as_resolved": "57%"}, "Tauc gap": {"bar": "missed, with an error in a change of 23%, against a bar of 9% and 39% for predicting no change", "least_change_taken_as_resolved": "26%"}, "mean bond length": {"bar": "missed, with an error in a change of 2.7% among films, against a bar of 2% and 22% for predicting no change", "least_change_taken_as_resolved": "4%"}, "mean coordination number": {"bar": "missed, with an error in a change of 13% (15% among films), against a bar of 10% and 69% for predicting no change", "least_change_taken_as_resolved": "17%"}}}, "atoms_in_the_cell": {"Al": 10, "Hf": 20, "O": 65, "Zr": 5}, "density_g_per_cm3": 7.882, "mean_coordination": 6.286, "mean_bond_length_angstrom": 2.069, "formation_energy_ev_per_atom": -3.586, "failures": ["It gave no elastic constants. They came out unstable, which this method's noise can cause."], "structure_from_the_learned_potential": {"cubic_cell_side_angstrom": 10.429, "positions_angstrom": {"Al": [[6.291, 8.619, 2.687], [3.207, 8.732, 1.731], [2.22, 6.348, 10.127], [6.159, 5.425, 2.682], [0.631, 7.938, 5.777], [0.94, 3.982, 2.162], [3.139, 3.897, 9.216], [10.282, 1.585, 3.763], [3.861, 8.612, 8.573], [1.008, 7.158, 2.707]], "Hf": [[3.046, 5.656, 4.325], [2.325, 0.855, 9.21], [2.103, 1.087, 2.019], [0.101, 8.525, 8.813], [2.941, 2.295, 5.469], [5.968, 1.866, 3.919], [5.845, 4.34, 6.037], [1.09, 5.086, 6.94], [6.793, 2.794, 8.825], [9.256, 5.761, 0.433], [5.108, 0.533, 0.411], [8.651, 6.447, 3.797], [3.411, 9.194, 4.75], [5.365, 0.376, 6.979], [8.524, 6.158, 7.512], [5.646, 6.16, 9.502], [7.385, 9.31, 9.145], [8.904, 3.218, 6.26], [5.901, 7.463, 5.885], [0.611, 0.63, 6.495]], "O": [[9.837, 4.592, 8.086], [6.668, 5.622, 4.544], [8.269, 3.796, 10.097], [5.405, 8.615, 4.267], [2.041, 7.524, 1.204], [1.559, 1.483, 4.319], [2.715, 9.886, 3.016], [8.612, 8.083, 8.195], [3.023, 10.256, 0.599], [2.07, 9.04, 8.679], [6.589, 0.725, 8.766], [3.74, 7.115, 9.54], [4.263, 10.385, 8.856], [4.939, 4.364, 8.756], [4.932, 8.993, 1.632], [1.319, 5.427, 3.066], [8.649, 2.147, 8.018], [1.108, 1.49, 0.336], [0.188, 4.233, 0.571], [6.927, 9.983, 0.683], [7.782, 6.249, 9.595], [4.305, 8.735, 6.743], [2.802, 7.58, 3.567], [6.722, 0.642, 5.365], [6.795, 9.285, 6.947], [1.84, 6.609, 5.724], [6.178, 2.399, 0.355], [4.56, 1.478, 2.212], [10.366, 7.661, 4.172], [5.458, 2.405, 7.158], [0.114, 0.319, 2.567], [7.961, 7.571, 5.461], [0.457, 2.766, 6.371], [2.992, 4.802, 0.347], [2.409, 4.19, 5.624], [3.751, 2.274, 10.125], [9.374, 1.12, 5.19], [4.275, 0.671, 5.046], [7.247, 3.108, 5.062], [5.768, 5.244, 0.831], [8.299, 4.984, 2.231], [4.508, 5.965, 5.728], [4.348, 5.254, 2.853], [1.698, 2.893, 8.76], [7.897, 9.307, 3.272], [8.991, 1.576, 0.489], [9.3, 5.189, 5.557], [6.955, 7.035, 2.533], [5.758, 8.266, 9.236], [9.768, 6.98, 1.967], [9.872, 9.367, 6.45], [2.267, 5.352, 8.459], [1.701, 9.403, 5.714], [4.621, 3.235, 4.764], [2.63, 1.136, 7.063], [10.03, 3.055, 2.912], [0.394, 6.809, 9.86], [0.081, 6.997, 7.249], [0.347, 0.524, 8.469], [7.426, 4.229, 7.363], [7.636, 1.365, 2.739], [6.182, 3.549, 2.65], [2.463, 3.068, 2.322], [9.29, 9.264, 10.279], [6.397, 6.342, 7.439]], "Zr": [[8.167, 9.686, 5.317], [8.808, 10.31, 1.549], [10.14, 2.675, 9.484], [7.959, 3.044, 1.605], [4.397, 3.619, 1.4]]}}, "structure_relaxed_by_dft": {"cubic_cell_side_angstrom": 10.398, "positions_angstrom": {"Al": [[6.288, 8.606, 2.659], [3.189, 8.7, 1.713], [2.195, 6.33, 10.09], [6.165, 5.406, 2.663], [0.641, 7.911, 5.764], [0.926, 3.969, 2.155], [3.128, 3.892, 9.177], [10.246, 1.57, 3.754], [3.846, 8.586, 8.542], [0.997, 7.146, 2.7]], "Hf": [[3.033, 5.608, 4.3], [2.32, 0.856, 9.187], [2.114, 1.093, 2.027], [0.088, 8.508, 8.757], [2.954, 2.279, 5.46], [5.952, 1.857, 3.901], [5.806, 4.333, 6.024], [1.078, 5.051, 6.916], [6.761, 2.794, 8.807], [9.222, 5.75, 0.416], [5.09, 0.521, 0.406], [8.635, 6.427, 3.788], [3.411, 9.149, 4.721], [5.342, 0.375, 6.957], [8.492, 6.137, 7.47], [5.625, 6.155, 9.469], [7.369, 9.285, 9.122], [8.864, 3.195, 6.238], [5.89, 7.439, 5.861], [0.629, 0.627, 6.472]], "O": [[9.802, 4.573, 8.078], [6.66, 5.615, 4.536], [8.228, 3.789, 10.054], [5.411, 8.603, 4.247], [2.015, 7.499, 1.195], [1.551, 1.474, 4.322], [2.705, 9.848, 3.001], [8.574, 8.041, 8.175], [3.009, 10.227, 0.595], [2.061, 9.021, 8.641], [6.547, 0.73, 8.753], [3.718, 7.1, 9.519], [4.246, 10.349, 8.831], [4.92, 4.351, 8.715], [4.913, 8.97, 1.619], [1.283, 5.413, 3.069], [8.601, 2.121, 7.979], [1.116, 1.518, 0.349], [0.176, 4.219, 0.57], [6.913, 9.932, 0.698], [7.739, 6.248, 9.575], [4.295, 8.711, 6.718], [2.802, 7.541, 3.549], [6.707, 0.642, 5.357], [6.788, 9.263, 6.946], [1.834, 6.572, 5.699], [6.162, 2.384, 0.365], [4.53, 1.473, 2.21], [10.334, 7.653, 4.165], [5.404, 2.406, 7.123], [0.126, 0.309, 2.563], [7.955, 7.541, 5.475], [0.453, 2.764, 6.35], [2.97, 4.789, 0.349], [2.431, 4.169, 5.645], [3.743, 2.265, 10.091], [9.347, 1.106, 5.182], [4.269, 0.662, 5.021], [7.212, 3.098, 5.051], [5.761, 5.213, 0.814], [8.267, 4.968, 2.23], [4.489, 5.963, 5.687], [4.351, 5.252, 2.835], [1.701, 2.893, 8.711], [7.89, 9.271, 3.278], [8.969, 1.561, 0.477], [9.287, 5.165, 5.543], [6.94, 7.02, 2.516], [5.732, 8.252, 9.203], [9.729, 6.975, 1.957], [9.86, 9.332, 6.474], [2.254, 5.352, 8.436], [1.709, 9.369, 5.7], [4.603, 3.237, 4.724], [2.636, 1.117, 7.05], [9.992, 3.031, 2.894], [0.378, 6.785, 9.814], [0.075, 6.965, 7.215], [0.342, 0.549, 8.452], [7.399, 4.221, 7.341], [7.62, 1.352, 2.736], [6.171, 3.536, 2.65], [2.457, 3.077, 2.354], [9.275, 9.248, 10.234], [6.355, 6.314, 7.419]], "Zr": [[8.149, 9.655, 5.32], [8.797, 10.261, 1.547], [10.11, 2.66, 9.442], [7.94, 3.029, 1.592], [4.384, 3.614, 1.399]]}}, "run_times": ["melt and quench on the learned potential PET-MAD-S 1.6 (with VASP's single points, to correct its pressure), 6 runs (97 to 102 atoms): 5,298 to 9,343 s each on 4 vCPUs (AMD EPYC).", "r²SCAN+rVV10 relaxation in VASP, 6 runs (97 to 102 atoms): 247 to 1,088 s each on 16 vCPUs (AMD EPYC, Intel Xeon).", "r²SCAN response to a field in VASP, 4 runs (97 to 102 atoms): 731 to 1,712 s each on 16 vCPUs (AMD EPYC, Intel Xeon).", "r²SCAN+rVV10 force constants in VASP, 4 runs (97 to 102 atoms): 454 to 725 s each on 16 vCPUs (AMD EPYC, Intel Xeon).", "r²SCAN+rVV10 elastic constants in VASP, 4 runs (97 to 102 atoms): 916 to 2,188 s each on 16 vCPUs (AMD EPYC, Intel Xeon).", "HSE06 levels in VASP, 4 runs (97 to 102 atoms): 140 to 167 s each on 16 vCPUs (AMD EPYC, Intel Xeon).", "r²SCAN optical spectrum in VASP, 4 runs (97 to 102 atoms): 523 to 1,137 s each on 16 vCPUs (AMD EPYC).", "r²SCAN+rVV10 elastic constants in VASP, with no result, 2 runs: 894 to 960 s each on 16 vCPUs (AMD EPYC, Intel Xeon)."]}